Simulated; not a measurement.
{"formula": "Ba3W2O9", "space_group": "R-3c", "property": "point defect", "of": {"defect": "interstitial Ba"}, "method": {"name": "r²SCAN supercell at one k-point, searched from several starting structures in PBEsol, relaxed in VASP, given its energies by single points in our DFT code, corrected for its size, and set against HSE06's band edges", "program": "VASP 6.6.1 for the supercells' structures, with our DFT code for their energies, our DFT code for the band edges and the permittivity, and pydefect 0.10.1 for the correction", "known_error": "This sort of defect wasn't checked systematically, but donors' levels deeper than 0.1 eV were 0.4 eV from measured ones on average, and anion vacancies' 0.6 eV; formation energies were 0.5 eV off for Schottky and Frenkel pairs, nearly all in halides, and a like calculation of neutral oxygen vacancies was 0.8 eV off. All those tests but the oxygen vacancies' had VASP's energies for the supercells, and not our DFT code's. The cells weren't relaxed again in our DFT code, which would usually change the energies only slightly."}, "notes": ["Charges from +2 to 0 were calculated, in a supercell of 56 atoms whose images lie 10.2 Å apart. There, at one mean-value k-point, away from Γ, VASP relaxed seven defect structures with PBEsol, and then, with r²SCAN, the best at each charge that the defect held. A relaxation stops, often at its first step in the second functional, once it is predicted to gain under 4 meV more in the first or 8 meV in the second, and that gain is counted. One that runs out of steps may have up to 50 meV left. The size correction (after Kumagai and Oba) uses a static permittivity of 17.2 to 18.2 by axis.", "Only its likeliest places were calculated, so a lower one may have been missed. Only the nearest neighbours are listed, so longer bonds may be left out. In such a compound of W, HSE06's gap may be too wide as well as too narrow, and the levels' depths err with it. The edges' error also passes into the formation energies of charged states, and of those with a shallow or localised carrier.", "The remaining notes are on the crystal's structure and ground state.", "In a wide-gap oxide of Ti, V, Nb, Ta, Mo or W, the gap in r²SCAN is typically 0 to 15% below the measured edge of absorption, by our tests."], "caution": "Some of these results are doubtful; see the notes after them.", "structure": {"cell": {"a": 10.158, "c": 13.996}, "sites": [["Ba", "18e", 0.3291, 0, 0.25], ["W", "12c", 0, 0, 0.145], ["O", "18e", 0.8549, 0, 0.25], ["O", "36f", -0.0014, 0.1604, 0.0897]], "relaxed_in": "r²SCAN", "starting_structure": "a measured one from the Crystallography Open Database"}, "values": {"host_band_gap_eV": 5.01, "stable_charges": null, "transition_levels": [{"charges": "+2/+1", "above_valence_band_eV": null, "below_conduction_band_eV": null}, {"charges": "+1/0", "above_valence_band_eV": null, "below_conduction_band_eV": null}], "formation_energy_with_fermi_level_at_valence_band_top_eV": {"+2": -1.1, "+1": null, "0": 6.98}, "formation_energy_with_fermi_level_in_mid_gap_eV": 3.91, "growth_for_these_energies": {"favours_the_defect": "most", "chemical_potentials_from_elements_at_0_K_eV": {"Ba": -2.71}, "in_equilibrium_with": ["elemental W", "solid Ba₂WO₅ from the Materials Project"]}, "opposite_growth": {"chemical_potentials_from_elements_at_0_K_eV": {"Ba": -5.26}, "in_equilibrium_with": ["O₂ gas at 1000 K and 1 bar", "solid BaWO₄ from the Materials Project"], "adds_to_formation_energy_eV": 2.54}, "unpaired_electrons": {"+2": 0, "+1": 1, "0": 0}}, "ground_state": {"method": "r²SCAN", "program": "our DFT code", "energy_above_hull_meV_per_atom": 0, "magnetic_order": "none"}, "notes_on_the_results": {"notes": ["Aligned by the mean electrostatic potential, HSE06's valence-band top lies 0.76 eV below r²SCAN's, and its conduction-band bottom 0.43 eV above r²SCAN's, whose gap is 3.82 eV with the supercell's settings. These values leave out spin–orbit coupling, which narrows the ground state's gap by 0.05 eV. Unless it is said below, a deep level stays put while those edges move, so its depth changes by that edge's shift.", "The formation energies and levels are from single points in our DFT code with r²SCAN, at the same k-point, on the structures that VASP relaxed: the perfect cell's and the defect's at charges of +2, +1 and 0, and also as the trapped electron distorts it. The elements' energies are our DFT code's too, as the chemical potentials are. The structures, the spins, the orbitals that decide which states count and the relaxation that follows a capture are VASP's. So are r²SCAN's own gap and band edges above.", "The charges' crossing (+2/0) lies 4.04 eV above the valence-band top.", "At a charge of +2, it has 6 O at 2.33 to 2.72 Å, and 2 Ba atoms have moved 0.8 to 0.9 Å away from it. At a charge of 0, it has 6 O at 2.34 to 2.73 Å, and 2 Ba atoms have moved 0.8 to 0.9 Å away from it. At a charge of +1 the defect has the localised electron. It is shared by two W, which close from 2.92 to 2.71 Å and hold 30% and 28% of its orbital.", "From its element at 0 K, whatever else that would form, it costs 2.71 eV less.", "The following capture's numbers are only for information, and aren't settled, since the energy of one of its two charges isn't. At a charge of +1 the defect can capture a hole from the valence-band top, which frees 3.71 eV. The atoms then move, by 3.2 amu^½ Å in mass-weighted distance, and give 1.19 eV to phonons, so the emission peaks at 2.52 eV. Of that relaxation, 0.38 eV is the correction for the cell's size, mostly for the ions' polarisation beyond it. The motion and its forces are only those within the cell. By the forces that set off that motion, the phonons' mean energy is 63 meV, and so the Huang–Rhys factor is 19. That makes the band 0.65 eV wide at half its height in the cold, and 0.70 eV at 300 K. The two states' parabolas cross 1.3 eV up, which is the classical barrier to capture without light. Any error in HSE06's gap passes into these energies.", "No run was made at a negative charge, since the search stops where PBEsol shows no level of the defect's own for more electrons, so such a state isn't ruled out.", "At a charge of +1 the electron is loosely trapped. In our tests such ones came out up to 1.1 eV deeper than in HSE06, so that charge's energy and levels aren't settled.", "These numbers aren't settled, and are only for information. The charges that came out stable are +2, +1 and 0. With the Fermi level at the valence-band top, the formation energy came out at 2.61 eV at a charge of +1. A localised carrier's energy is from an orbital of the distorted cell without it, and moves with its band edge from r²SCAN to HSE06. Counted from the valence-band top, the runs put the level (+2/+1) at 3.71 eV and the level (+1/0) at 4.37 eV.", "O₂ is taken as no richer than at 1000 K and 1 bar, and all else is at 0 K. With the Fermi level less than 0.55 eV above the valence-band top its energy is below zero, so it would form until it had pushed the Fermi level back."]}, "run_times": {"this_property": ["Our DFT code, HSE06 single point with band energies (28 atoms, 3×3×3 k-mesh, bands at 2 k-points): 1.7 min on 16 vCPUs (AMD EPYC).", "Our DFT code, r²SCAN single point with band energies, 2 runs (28 atoms, 54 k-points): 16 s (bands at 4 k-points) and 33 s (bands at 12 k-points) on 4 vCPUs.", "Our DFT code, r²SCAN DFPT Γ-point phonons, permittivity and Born charges with their ground state (28 atoms, 3×3×3 k-mesh, further k-points of its own for the field's response): 56 s on 16 vCPUs (AMD EPYC).", "pydefect, finite-size charge corrections, 16 runs: 2 to 3 s each on 4 vCPUs (AMD EPYC), summing to 38 s.", "Our DFT code, r²SCAN single point, 5 runs (1 k-point): from 16 s (57 atoms) to 33 s (57 atoms, spin-polarised, charged cell) on 4 vCPUs (Intel Xeon), summing to 1.8 min.", "Its runs, timed or not, include those on the perfect crystal, and any on an element, but not those behind its hull of competing phases."]}}